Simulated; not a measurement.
{"formula": "Sr2PdPt", "space_group": "Fm-3m", "property": "optical response and colour of a metal", "method": {"name": "r²SCAN", "program": "dft", "known_error": "In our tests on 21 metals, its reflectance near 633 nm missed the measured one by 4 percentage points in the median, but by 19 to 28 in copper, TiN and AuAl₂, and in an earlier test by 38 in VN."}, "notes": ["The spectrum is that of independent particles, without local fields or spin–orbit coupling. The free electrons' damping isn't calculated, but taken as 0.1 eV. The transitions between bands are smeared by 0.1 eV, and their lifetimes, which would smooth peaks and dips, are left out.", "A reflectance is a flat surface's at normal incidence, and the colour is that of its mirror reflection in daylight. They and ε are means over polarisations. The film is free-standing and has that mean ε, and the sunlight is AM1.5G. The sphere is far smaller than the wavelength, and a value for a range is a mean over photon energy.", "The lowest plasmon is taken as the first energy at which ε₁ rises through zero with an ε₂ under 2, or under 5 if that zero is sharp. The strongest peak of energy loss can lie far higher. Over 8 eV ε₁ often grazes zero, so the plasmon can be many eV wide, and another zero could have counted. Its energy hasn't been tested against measurement."], "values": {"unscreened_plasma_energy_of_free_electrons_eV": 2.05, "lowest_plasmon_eV": 10.15, "interband_onset_eV": null, "reflectance_percent": {"450 nm": 49, "550 nm": 57, "633 nm": 62, "650 nm": 62}, "permittivity_at_633_nm": {"ε1": -8.0, "ε2": 17}, "interband_ε2": {"0.5 eV": 37, "0.75 eV": 38, "1 eV": 36, "1.25 eV": 32, "1.5 eV": 32, "2 eV": 16, "3 eV": 7.3, "5 eV": 3.5}, "plasmonic_quality_−ε1/ε2_at_633_nm": 0.48, "colour_CIELAB": {"L*": 81, "a*": 0, "b*": 8, "C*": 8}, "sunlight_absorbed_by_an_opaque_piece_percent": 42, "daylight_through_a_10_nm_film_percent": 32, "absorption_of_a_small_sphere_in_water_um2_per_um3": {"400 to 700 nm": 26, "700 to 1350 nm": 4.5}, "mean_interband_ε2_from_800_to_2500_nm": 35}, "structure": {"cell": {"a": 7.348}, "sites": [["Sr", "8c", 0.25, 0.25, 0.25], ["Pd", "4a", 0, 0, 0], ["Pt", "4b", 0.5, 0.5, 0.5]], "relaxed_in": "r²SCAN", "starting_structure": "a calculated one from the Alexandria database"}, "ground_state": {"method": "r²SCAN", "program": "dft", "energy_above_hull_meV_per_atom": 72, "magnetic_order": "none"}, "notes_on_the_results": {"notes": ["The mean ε₁ first rises through zero at 0.26 eV, but with an ε₂ of 56 that is too damped to count as a plasmon. The lowest zero that is sharp, or has little loss, is the plasmon at 10.15 eV.", "Up to 8 eV, the mean ε₂ of the transitions between bands has a local peak of 5.3 at 5.9 eV. It is already over 1 at 0.3 eV, the lowest energy that is looked at, so no onset is given. A clear window, in which it stays under 1 just above the plasmon, is looked for only where the plasmon lies under 5 eV.", "Between 0.5 and 5 eV, a small sphere of it in water absorbs with its most prominent peak at 4.24 eV, where its cross-section for each volume is 78 μm² per μm³ and ε is −0.80 + 3.9i. The sphere's plasmon needs ε₁ near −3.5 and a small ε₂.", "The remaining notes are on the crystal's structure and ground state.", "Another structure of this formula, one from Alexandria in space group P2_1/m, lies 65 meV per atom below the crystal."]}, "run_times": {"this_property": ["r²SCAN single point with independent-particle optics (4 atoms, 9×9×9 k-mesh, 78 bands, k·p interpolation between the k-points): 46 s on 4 vCPUs (Intel Xeon)."]}}